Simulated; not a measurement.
{"what": "Modifying a surface, as before an etch: added H, on bare wurtzite ZnO(10-10)", "coverage": "24 H atoms in the cell, which is 17.9 per nm², or 3 for each (1×1) cell of the unreconstructed face", "series": "The coverage changes, through 2, 6, 8, 12, 16 and 24 in the cell.", "method": "Plane-wave PAW DFT in our DFT code, with a smooth cutoff centred on 570 eV, a Γ-centred 2×2 mesh, a dipole correction, and Gaussian smearing of 0.02 eV, extrapolated to zero. Slabs and gases were relaxed in r²SCAN+rVV10. RPBE, rev-vdW-DF2 and HSE06 are single points on the r²SCAN+rVV10 structures and lattice, and of those only rev-vdW-DF2 has dispersion. The cell keeps the untreated lattice, so a modified layer can be strained. Energies have no zero-point, thermal or spin–orbit terms, and none is a barrier. Each slab's energy had a search for lower electronic states, spin-polarised ones included (a lighter one in HSE06). Each gas is the lowest of a few shapes, in each functional's own lowest spin, which needn't be the measured ground state.", "starting_surface": "Zn₆₄O₆₄, over 134.1 Å². The slab was cut from the bulk crystal, with 4 bilayers, of which the lowest 2 are held. Its back is bare and relaxed.", "search": "Basin hopping with short anneals, on the learned potentials PET-MAD-XS and PET-MAD-S (1.6), which have no spin, tried 20,356 structures, with the added atoms on the surface, in its bonds and beneath it. From the lowest, 400 more were tried on another learned potential. In at least one round the lowest there didn't count, as part of its layer had come off or stood too high. The lowest structures at a neighbouring coverage (after a further search) were also tried here, first on a learned potential. The surface's own atoms could move, but none was added or lost. A structure didn't count if a molecule had come off (but for a hydride that hydrogen bonds hold), if two like added atoms had bonded, if one lay among the held atoms, or if it stood over 6 Å above the starting top. DFT calculated 20 of them and relaxed 8, with PET-MAD-S choosing the optimiser's steps. The lowest in this cell needn't be the real surface's form, nor one that it can reach.", "known_errors": "This surface's values haven't been checked against measurements. On elemental metals, r²SCAN+rVV10 overbound 14 measured adatoms by a mean 12% of their bonds (0.41 eV), and RPBE erred by 5%. Against nine measured enthalpies of reactions among main-group gases, the bare electronic energies were off by a mean 2% (0.16 eV) in r²SCAN+rVV10, 8% in RPBE, 5% in rev-vdW-DF2 and 2% in HSE06. Against four of tungsten's fluorides, which also lack spin–orbit coupling, r²SCAN+rVV10 overbound by a mean 7% (0.9 eV). Removal energies haven't been checked against measurements, and aren't etch rates. They can jump by several eV between coverages, with how well the hole heals. Of about 1,600 whose remaining atoms another calculation also reached, a fifth were over 10% lower with the rest in its lowest known form. RPBE's removal energies can be far below the others'. In one test each on Si, TiN and HfO₂, relaxing the slabs in RPBE at its own volume raised them by 1, 5 and 19% (up to 0.65 eV), which closed under a fifth of that difference. A second search, twice as hard and from another seed, ended over 0.05 eV a cell above or below the first in 3 of 78 plain overlayers, and in 33 of 76 rebuilt layers. Those 33 differed by a median 3% of the mean reaction energy (0.04 eV), and four by over 10%. On the same structures and one k-point, VASP differed from our DFT code by a mean 0.7% in both 173 reaction energies (0.01 eV) and 100 removal energies (0.03 eV). Lower structures can still have been missed. A rebuilt layer's shift of levels depends on the structure that its search ended in, which all the methods share. In 76 such layers a second search moved it by a mean 22% (0.24 eV) in r²SCAN+rVV10, and by up to 2 eV, with a change of sign. It moved 78 plain overlayers' shifts by a mean 4%, and seven of those by 0.05 to 0.5 eV.", "lowest_structure_in_r²SCAN+rVV10": "Back bonds broken in the cell: 18. Added atoms that lie beneath a neighbour, other than H on N, O or a halogen: 1. Atoms other than H, N, O, S and halogens that lie over 1.2 Å from the starting places that they best match: 4 Zn (up to 5.3 Å; 4 lifted by over 1.5 Å, and at most 3.2). New bonds among the surface's own atoms: 3 Zn–O and 3 Zn–Zn. Formed, and still on the surface: 3 H₂O.", "reaction_energies_eV (negative is downhill)": [{"reaction": "1/2 H₂(g) → H(surface)", "mean_from_the_starting_surface": {"r²SCAN+rVV10": -0.16, "RPBE": -0.13, "rev-vdW-DF2": -0.14, "HSE06": -0.19}, "methods_on_its_sign": "they agree", "mean_from_16_to_24_in_the_cell": {"r²SCAN+rVV10": 0.1, "RPBE": 0.1, "rev-vdW-DF2": 0.08, "HSE06": 0.09}}, {"reaction": "H(g) → H(surface)", "mean_from_the_starting_surface": {"r²SCAN+rVV10": -2.49, "RPBE": -2.41, "rev-vdW-DF2": -2.56, "HSE06": -2.45}, "methods_on_its_sign": "they agree"}], "taking_off_an_atom": {"about": "The energy to take one atom of the surface into the gas, alone or with ligands from within 5 Å. PET-MAD-S ranked up to 12 unlike atoms that have enough within that reach, mostly with only their own and the nearest others, and DFT relaxed what the easiest of those left behind. That had no further search, so each value is an upper bound on its reaction's energy in this cell. A lone atom was taken from a modified site. Bonds and moves are net changes, since a like atom can drop into the hole. Only these products were tried.", "from_this_surface": [{"leaves_as": "H₂O(g)", "its_unpaired_electrons_in_r²SCAN+rVV10": 0, "energy_eV": {"r²SCAN+rVV10": 0.73, "RPBE": 0.19, "rev-vdW-DF2": 0.62, "HSE06": 0.42}, "methods_on_the_sign": "they agree", "its_ligands": "It had 2 of its 2 ligands already.", "atoms_tried": 12, "largest_move_of_the_rest_Å": 0.75}]}, "the_modified_layer": {"about": "All in r²SCAN+rVV10, as means over each group. For the surface's own atoms, two numbers are the values before and after the modification. Bonds are judged by distance. A back bond joins two of the starting surface's atoms, other than H and terminal groups, and counts as broken once it's 25% longer or another atom has gone into it. ICOHP (more negative for a stronger covalent bond, and not a bond energy) and the bond order ICOBI come from our DFT code's own, still provisional projection, and compare only between bonds of the same elements. Bader's charges are left out where their basins are in doubt. Löwdin's depend on the projection, and show only trends.", "added_atoms": [{"atoms": "12 H, bonded to 1 O", "height_over_those_Å": 0.23, "Bader_charge_e": 0.6, "Löwdin_charge_e": 0.4, "H–O": {"length_Å": 0.971, "ICOHP_eV": -9.37, "ICOBI": 0.77}}, {"atoms": "10 H, bonded to 2 Zn", "height_over_those_Å": 0.57, "Bader_charge_e": -0.43, "Löwdin_charge_e": -0.54, "H–Zn": {"length_Å": 1.7, "range_Å": [1.64, 1.85], "ICOHP_eV": -1.8, "ICOBI": 0.26}}, {"atoms": "1 H, bonded to 2 Zn, with at least one of those over 0.6 Å above it", "height_over_those_Å": 0.21, "Bader_charge_e": -0.42, "Löwdin_charge_e": -0.54, "H–Zn": {"length_Å": 1.659, "range_Å": [1.63, 1.69], "ICOHP_eV": -1.82, "ICOBI": 0.26}}, {"atoms": "1 H, bonded to 1 Zn", "height_over_those_Å": 1.49, "Bader_charge_e": -0.36, "Löwdin_charge_e": -0.46, "H–Zn": {"length_Å": 1.536, "ICOHP_eV": -3.01, "ICOBI": 0.56}}], "lowest_and_highest_added_atom_over_the_starting_top_Å": [-1.21, 4.33], "mean_distance_to_the_nearest_like_added_atom_Å": {"H": 2.36}, "the_surface's_atoms": [{"atoms": "4 O, bonded to 1 H of the added atoms", "rise_Å": -0.08, "Bader_charge_e": [-1.24, -1.27], "change_of_Löwdin_charge_e": 0.23, "back_bonds_an_atom": {"before": 3.0, "kept": 2.2, "broken": 0.8}, "kept_back_bonds": {"to": "Zn", "length_Å": [1.899, 1.983], "ICOHP_eV": [-2.47, -1.95], "ICOBI": [0.315, 0.236]}}, {"atoms": "2 lifted O, bonded to 1 H of the added atoms", "rise_Å": 3.46, "Bader_charge_e": [-1.27, -1.24], "change_of_Löwdin_charge_e": 0.24, "back_bonds_an_atom": {"before": 4.0, "kept": 2.0, "broken": 2.0}, "kept_back_bonds": {"to": "Zn", "length_Å": [1.912, 1.949], "ICOHP_eV": [-2.2, -2.12], "ICOBI": [0.288, 0.254]}}, {"atoms": "1 O, bonded to 2 H of the added atoms", "rise_Å": 1.42, "Bader_charge_e": [-1.24, -1.2], "change_of_Löwdin_charge_e": 0.55, "back_bonds_an_atom": {"before": 3.0, "kept": 0.0, "broken": 3.0}}, {"atoms": "2 lifted O, bonded to 2 H of the added atoms", "rise_Å": 2.25, "Bader_charge_e": [-1.27, -1.22], "change_of_Löwdin_charge_e": 0.55, "back_bonds_an_atom": {"before": 4.0, "kept": 0.0, "broken": 4.0}}, {"atoms": "14 Zn, bonded to 1 H of the added atoms", "rise_Å": 0.04, "Bader_charge_e": [1.27, 1.18], "change_of_Löwdin_charge_e": -0.04, "back_bonds_an_atom": {"before": 3.7, "kept": 3.0, "broken": 0.7, "new": {"Zn": 0.8}}, "kept_back_bonds": {"to": "O", "length_Å": [1.938, 1.979], "ICOHP_eV": [-2.2, -1.97], "ICOBI": [0.281, 0.242]}}, {"atoms": "1 lifted Zn, bonded to 1 H of the added atoms", "rise_Å": 2.19, "Bader_charge_e": [1.24, 1.24], "change_of_Löwdin_charge_e": 0.01, "back_bonds_an_atom": {"before": 3.0, "kept": 2.0, "broken": 1.0, "new": {"O": 1.0}}, "kept_back_bonds": {"to": "O", "length_Å": [1.912, 1.946], "ICOHP_eV": [-2.2, -2.15], "ICOBI": [0.288, 0.26]}}, {"atoms": "2 lifted Zn, bonded to 2 H of the added atoms", "rise_Å": 2.18, "Bader_charge_e": [1.24, 1.07], "change_of_Löwdin_charge_e": -0.07, "back_bonds_an_atom": {"before": 3.0, "kept": 1.0, "broken": 2.0, "new": {"O": 1.0}}, "kept_back_bonds": {"to": "O", "length_Å": [1.912, 1.953], "ICOHP_eV": [-2.2, -2.09], "ICOBI": [0.287, 0.248]}}, {"atoms": "1 lifted Zn, bonded to 4 H of the added atoms", "rise_Å": 3.18, "Bader_charge_e": [1.24, 0.78], "change_of_Löwdin_charge_e": -0.23, "back_bonds_an_atom": {"before": 3.0, "kept": 0.0, "broken": 3.0, "new": {"Zn": 1.0}}}], "broken_back_bonds_in_the_cell": 18, "held_by_hydrogen_bonds_alone": {"H₂O": 3}}, "levels_eV": {"about": "The edges are the highest filled and lowest empty levels on the mesh, from the vacuum over the top face. The whole slab's are often states of its untreated back, so the upper half's take only levels with a third or more of their weight above about the starting slab's middle, and can jump by 1 eV or more as a level crosses that share. They are a thin slab's, which may be surface states, and aren't the bulk's ionisation energy or electron affinity.", "edges": {"r²SCAN+rVV10": {"before": {"whole_slab": [-5.91, -4.65], "upper_half": [-5.91, -4.65]}, "after": {"whole_slab": [-5.91, -4.38], "upper_half": [-6.42, -3.67]}}, "HSE06": {"before": {"whole_slab": [-6.7, -4.17], "upper_half": [-6.7, -4.17]}, "after": {"whole_slab": [-6.79, -3.99], "upper_half": [-6.99, -3.28]}}}, "rise_of_the_vacuum_level_over_the_held_atoms'_potential": {"r²SCAN+rVV10": -0.03, "RPBE": 0.04, "rev-vdW-DF2": -0.12, "HSE06": 0.07}}, "other_structures": {"others_that_r²SCAN+rVV10_relaxed_to_within_0.01_to_0.2_eV_a_cell": 2}, "structure": {"about": "Relaxed in r²SCAN+rVV10, in Cartesian Å, and without its 64 deepest atoms.", "cell": [[12.903, 0.0, 0.0], [0.0, 10.392, 0.0], [0.0, 0.0, 29.0]], "added": ["H 8.13 8.52 15.64", "H 3.38 0.50 14.32", "H 12.83 0.68 14.16", "H 6.61 9.85 13.70", "H 9.53 9.96 13.65", "H 8.02 2.08 13.54", "H 8.10 7.67 12.96", "H 1.60 7.85 12.94", "H 11.26 7.87 12.92", "H 4.88 7.78 12.88", "H 6.70 2.16 12.77", "H 2.87 2.29 12.77", "H 4.85 5.11 12.22", "H 1.67 1.66 12.06", "H 4.83 3.02 11.98", "H 4.78 1.46 11.96", "H 8.05 0.02 11.91", "H 1.55 3.95 11.83", "H 8.11 3.83 11.72", "H 11.28 4.73 11.12", "H 0.01 1.88 10.14", "H 9.67 1.94 10.13", "H 3.25 1.84 10.10", "H 6.44 1.91 10.10"], "others": ["Zn 8.12 8.88 14.15", "O 3.37 10.06 13.85", "O 12.80 10.19 13.79", "Zn 5.10 9.47 13.18", "Zn 1.62 9.54 13.16", "Zn 11.05 9.59 13.13", "O 1.90 2.32 12.73", "O 7.67 2.13 12.65", "O 4.82 2.23 12.56", "O 4.85 4.69 11.35", "Zn 8.09 7.88 11.35", "O 1.51 4.76 11.29", "O 8.16 4.69 11.27", "Zn 1.59 7.84 11.26", "Zn 11.29 7.89 11.25", "Zn 4.84 7.89 11.20", "O 4.87 9.96 11.18", "O 1.61 9.92 11.17", "O 11.25 9.92 11.13", "O 8.07 9.96 11.05", "Zn 9.83 5.21 10.44", "Zn 12.73 5.19 10.44", "Zn 6.52 5.24 10.41", "Zn 3.17 5.21 10.41", "O 9.66 7.20 10.38", "O 6.49 7.23 10.38", "O 12.88 7.18 10.36", "O 3.22 7.21 10.36", "Zn 12.89 0.19 10.33", "Zn 3.22 0.15 10.30", "Zn 9.76 0.29 10.21", "Zn 6.39 0.25 10.19", "Zn 0.00 2.54 8.59", "O 3.23 4.51 8.58", "Zn 3.22 2.53 8.58", "O 6.45 4.53 8.58", "O 12.89 4.51 8.58", "O 9.69 4.53 8.57", "Zn 9.68 2.57 8.57", "Zn 6.45 2.56 8.56", "O 0.00 9.75 8.51", "Zn 9.68 7.79 8.49", "O 3.23 9.74 8.49", "Zn 0.00 7.79 8.48", "Zn 6.46 7.78 8.48", "O 9.67 9.76 8.47", "Zn 3.22 7.78 8.47", "O 6.45 9.75 8.46", "Zn 1.60 5.13 7.65", "Zn 8.07 5.15 7.64", "Zn 4.83 5.15 7.63", "Zn 11.30 5.16 7.62", "Zn 1.61 0.00 7.61", "Zn 11.30 0.00 7.60", "Zn 4.83 0.01 7.59", "Zn 8.07 0.02 7.58", "O 1.61 1.98 7.58", "O 11.29 1.98 7.58", "O 8.07 1.99 7.58", "O 4.84 1.98 7.57", "O 4.84 7.12 7.57", "O 11.29 7.13 7.57", "O 1.61 7.11 7.56", "O 8.07 7.12 7.56"]}, "run_times": ["r²SCAN+rVV10 relaxation of the starting surface in our DFT code, with other functionals' single points (128 atoms): 846 s on 16 vCPUs (AMD EPYC).", "r²SCAN+rVV10 relaxations of a gas in our DFT code, with other functionals' single points, 3 runs (1 to 3 atoms): 29 to 800 s each on 8 vCPUs (AMD EPYC).", "relaxations with the treatment undone, on the learned potential PET-MAD-S (1.6): 29 s on 16 vCPUs (Intel Xeon Platinum 8259CL).", "HSE06 single points in our DFT code, from r²SCAN+rVV10's states (128 atoms): 46 s on one H200.", "basin hopping on the learned potentials PET-MAD-XS and PET-MAD-S (1.6), 3 runs (152 atoms): 5,298 to 8,327 s each on 16 vCPUs (AMD EPYC, Intel Xeon).", "random changes to structures, with no calculation, 2 runs: 8 to 9 s each on 4 vCPUs (Intel Xeon).", "relaxations with a learned potential, and not DFT, 3 runs (152 atoms): 3 to 80 s each on one shared H100.", "r²SCAN+rVV10 relaxations of a coverage's candidates in our DFT code, with other functionals' single points (152 atoms): 4,733 s on 16 vCPUs (Intel Xeon).", "r²SCAN+rVV10 relaxations of the surfaces that products leave behind, in our DFT code, with other functionals' single points (149 atoms): 2,918 s on 16 vCPUs (Intel Xeon Platinum 8375C).", "HSE06 single points in our DFT code, from r²SCAN+rVV10's states (149 atoms): 4,301 s on 32 vCPUs (AMD EPYC 9755)."]}